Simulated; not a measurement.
{"formula": "PdCu2Zn", "space_group": "P4/mmm", "property": "relaxed structure and formation energy", "method": {"name": "r²SCAN", "program": "dft", "known_error": "On alloys and other crystals with few anions or none in our tests, it missed measured formation enthalpies by 0.05 eV per atom and volumes by 1.5% on average. Its competing phases and elements may have used any of our builds. Put on one zero, their energies agreed within 0.13 meV per atom in nine of ten, but about one magnetic run in fifty ended in another state."}, "notes": ["A learned potential took the relaxation's first steps, and DFT finished it. No distortion of lower symmetry was looked for, except any that an order of spins or orbitals brings, so the crystal may be unstable against one.", "The hull is built from a list of measured and predicted phases of these elements, in the same method. Most of those were relaxed by a learned potential and then loosely by DFT, which in a few left the potential's cell as it was.", "In our tests the cohesive energies of 22 transition metals missed by 0.4 eV per atom on average, and a compound carries its elements' errors in proportion.", "The states at the Fermi level are averaged over about 0.1 eV.", "The formation energy is relative to fcc Pd (ferromagnetic in r²SCAN, unlike the real metal; the moments lower that metal by about 10 meV per Pd atom), fcc Cu and hcp Zn.", "Our list of phases has no other structure of this formula, so none was compared."], "structure": {"cell": {"a": 3.665, "c": 3.802}, "sites": [["Pd", "1a", 0, 0, 0], ["Cu", "2e", 0, 0.5, 0.5], ["Zn", "1c", 0.5, 0.5, 0]], "relaxed_in": "r²SCAN", "before_relaxation": {"source": "a calculated one from the Alexandria database", "space_group": "P4/mmm", "cell": {"a": 3.745, "c": 3.798}, "sites": [["Pd", "1a", 0, 0, 0], ["Cu", "2e", 0, 0.5, 0.5], ["Zn", "1c", 0.5, 0.5, 0]]}}, "values": {"formation_energy_eV_per_atom": -0.274, "energy_above_hull_meV_per_atom": 24, "cohesive_energy_eV_per_atom": 3.61, "band_gap_eV": 0.0, "states_at_fermi_level_per_eV_per_atom": 0.2, "unenhanced_sommerfeld_coefficient_mJ_per_K2_per_mol_of_atoms": 0.47, "density_g_per_cm3": 9.72, "volume_Å3_per_atom": 12.76, "magnetic_order": "none", "dimensions_of_bonding": 3, "is_polar": false, "nearest_neighbours_Å": {"Cu–Cu": 2.59, "Pd–Zn": 2.59}, "neighbours": {"Pd": "4 Zn at 2.59 Å and 8 Cu at 2.64 Å [cuboctahedron]", "Cu": "4 Cu at 2.59 Å, 4 Pd at 2.64 Å and 4 Zn at 2.64 Å [cuboctahedron]", "Zn": "4 Pd at 2.59 Å and 8 Cu at 2.64 Å [cuboctahedron]"}, "shortest_distances_of_other_pairs_Å": {"Pd–Pd": 3.66, "Zn–Zn": 3.66}, "lowest_mixture_of_other_formulas": [{"formula": "PdZn", "space_group": "P4/mmm", "share_of_atoms": 0.5, "formation_energy_eV_per_atom": -0.596, "structure_is_from": "the Materials Project"}, {"formula": "Cu", "share_of_atoms": 0.5}], "energy_above_that_mixture_meV_per_atom": 24}, "notes_on_the_results": {"notes": ["The relaxed crystal is itself among the listed phases, one built by analogy.", "No lower state came from starting with parallel spins."]}, "run_times": {"relaxation_and_ground_state": ["The learned potential PET-MAD, first guess at the structure, which DFT may not use (4 atoms): 11 s on 4 vCPUs (AMD EPYC).", "r²SCAN single point, 4 runs (4 atoms): from 5 s (588 k-points, light settings) to 8 s (588 k-points, spin-polarised, light settings) on 4 vCPUs (AMD EPYC), summing to 26 s.", "r²SCAN relaxation (4 atoms, 686 k-points, 5 steps): 9 s on 4 vCPUs (AMD EPYC).", "r²SCAN relaxation (4 atoms, 3,888 k-points, 7 steps): 14 s on 16 vCPUs (AMD EPYC).", "r²SCAN single point with band energies (4 atoms, 810 k-points, bands at 370 k-points): 7 s on 4 vCPUs (AMD EPYC).", "Together these used 7.3 vCPU-minutes."]}}